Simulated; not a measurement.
{"series": "Reduction of M(IV) with 3 × fluoride, at a net charge of −1, to M(II), with a proton for each electron", "what_changes": "the element M", "about": "These values are gathered from the members' own records, and the series may have further members that aren't given here. A pair of members is compared in the methods that have both. The methods disagree on it if two put it in opposite orders, each by more than any stated margin, and it's otherwise too close to tell if one is within that margin. Signs are counted likewise. A percentage is null where the mean size is within the margin. Agreement between methods doesn't show that they're right.", "quantities": [{"quantity": "standard potential against the hydrogen electrode, in V, with 12 outer waters", "methods_and_checks": ["Single points in def2-TZVPD and SMD water, with any CCSD(T) in a local approximation (DLPNO) and near its basis limit, on B3LYP-D4's structures and vibrations of the lowest forms that a learned potential proposed, at 25 °C. Any CCSD(T) has ωB97M-V's outer waters. All methods share their arrangements, which scatter by about 6 kJ/mol a solute, so small differences between members may be chance. Against 76 potentials that were measured, or follow from measured constants, ωB97M-V's values with 12 outer waters were 0.20 V off on average (34% of their mean size), with a mean error of +0.12. The other methods' average misses were: PBE0-D3(BJ) 0.19, r²SCAN-D4 0.31, CCSD(T) 0.08 (on 12). Between like-charged cases that differ only in the ion or the ligand, the 104 changes were off by 35% of their measured mean size, and 96% of the 83 of 0.2 V or more had the right sign. Within one oxidation state, the 46 changes were off by 14% of their measured mean size, and 100% of the 35 of 0.2 V or more had the right sign. The check of ωB97M-V, whose marks were 0.3 V, 50% and 85%, was passed."], "members": [{"member": "Ge", "note": "[GeF₃(OH)₂]⁻ + 2 H⁺ + 2 e⁻ ⇌ [GeF₃]⁻ + 2 H₂O.", "ωB97M-V": -0.13, "PBE0-D3(BJ)": -0.09, "r²SCAN-D4": -0.25, "CCSD(T)": -0.09}, {"member": "Sn", "note": "[SnF₃(OH)₂(H₂O)]⁻ + 2 H⁺ + 2 e⁻ ⇌ [SnF₃]⁻ + 3 H₂O.", "ωB97M-V": 0.15, "PBE0-D3(BJ)": 0.28, "r²SCAN-D4": 0.09, "CCSD(T)": 0.09}], "agreement": {"margin": 0.05, "all methods": {"on_each_member's_sign": {"agree": 2, "disagree": 0}, "on_each_pair's_order": {"agree": 1, "disagree": 0}}, "PBE0-D3(BJ) against ωB97M-V": {"on_each_member's_sign": {"agree": 2, "disagree": 0}, "on_each_pair's_order": {"agree": 1, "disagree": 0}, "mean_difference": 0.085, "mean_absolute_difference_as_percent_of_the_mean_size": 60.7, "mean_absolute_difference_in_changes_between_members_as_percent_of_their_mean_size": 32.1}, "r²SCAN-D4 against ωB97M-V": {"on_each_member's_sign": {"agree": 2, "disagree": 0}, "on_each_pair's_order": {"agree": 1, "disagree": 0}, "mean_difference": -0.09, "mean_absolute_difference_as_percent_of_the_mean_size": 64.3, "mean_absolute_difference_in_changes_between_members_as_percent_of_their_mean_size": 21.4}, "CCSD(T) against ωB97M-V": {"on_each_member's_sign": {"agree": 2, "disagree": 0}, "on_each_pair's_order": {"agree": 1, "disagree": 0}, "mean_difference": -0.01, "mean_absolute_difference_as_percent_of_the_mean_size": 35.7, "mean_absolute_difference_in_changes_between_members_as_percent_of_their_mean_size": 35.7}}}, {"quantity": "standard potential against the hydrogen electrode, in V, with no outer waters", "methods_and_checks": ["Single points in def2-TZVPD and SMD water, with any CCSD(T) in a local approximation (DLPNO) and near its basis limit, on B3LYP-D4's structures and vibrations of the lowest forms that a learned potential proposed, at 25 °C. Each species' form was chosen by ωB97M-V, allowing for outer waters, and so needn't be its lowest without them, or in another method. Against 76 potentials that were measured, or follow from measured constants, ωB97M-V's values with no outer waters were 0.47 V off on average (83% of their mean size), with a mean error of +0.43. The other methods' average misses were: PBE0-D3(BJ) 0.36, r²SCAN-D4 0.27, LC-ωPBE-D3(BJ) 0.44, CCSD(T) 0.29 (on 12). Between like-charged cases that differ only in the ion or the ligand, the 104 changes were off by 29% of their measured mean size, and 99% of the 83 of 0.2 V or more had the right sign. Within one oxidation state, the 46 changes were off by 18% of their measured mean size, and 100% of the 35 of 0.2 V or more had the right sign. The check of ωB97M-V, whose marks were 0.3 V, 50% and 85%, was missed."], "members": [{"member": "Ge", "note": "[GeF₃(OH)₂]⁻ + 2 H⁺ + 2 e⁻ ⇌ [GeF₃]⁻ + 2 H₂O.", "ωB97M-V": -0.05, "PBE0-D3(BJ)": -0.05, "r²SCAN-D4": -0.2, "LC-ωPBE-D3(BJ)": -0.14, "CCSD(T)": -0.01}, {"member": "Sn", "note": "[SnF₃(OH)₂(H₂O)]⁻ + 2 H⁺ + 2 e⁻ ⇌ [SnF₃]⁻ + 3 H₂O.", "ωB97M-V": 0.34, "PBE0-D3(BJ)": 0.41, "r²SCAN-D4": 0.22, "LC-ωPBE-D3(BJ)": 0.28, "CCSD(T)": 0.29}], "agreement": {"margin": 0.05, "all methods": {"on_each_member's_sign": {"agree": 1, "disagree": 0, "too_close_to_tell": 1}, "on_each_pair's_order": {"agree": 1, "disagree": 0}}, "PBE0-D3(BJ) against ωB97M-V": {"on_each_member's_sign": {"agree": 1, "disagree": 0, "too_close_to_tell": 1}, "on_each_pair's_order": {"agree": 1, "disagree": 0}, "mean_difference": 0.035, "mean_absolute_difference_as_percent_of_the_mean_size": 17.9, "mean_absolute_difference_in_changes_between_members_as_percent_of_their_mean_size": 17.9}, "r²SCAN-D4 against ωB97M-V": {"on_each_member's_sign": {"agree": 1, "disagree": 0, "too_close_to_tell": 1}, "on_each_pair's_order": {"agree": 1, "disagree": 0}, "mean_difference": -0.135, "mean_absolute_difference_as_percent_of_the_mean_size": 69.2, "mean_absolute_difference_in_changes_between_members_as_percent_of_their_mean_size": 7.7}, "LC-ωPBE-D3(BJ) against ωB97M-V": {"on_each_member's_sign": {"agree": 1, "disagree": 0, "too_close_to_tell": 1}, "on_each_pair's_order": {"agree": 1, "disagree": 0}, "mean_difference": -0.075, "mean_absolute_difference_as_percent_of_the_mean_size": 38.5, "mean_absolute_difference_in_changes_between_members_as_percent_of_their_mean_size": 7.7}, "CCSD(T) against ωB97M-V": {"on_each_member's_sign": {"agree": 1, "disagree": 0, "too_close_to_tell": 1}, "on_each_pair's_order": {"agree": 1, "disagree": 0}, "mean_difference": -0.005, "mean_absolute_difference_as_percent_of_the_mean_size": 23.1, "mean_absolute_difference_in_changes_between_members_as_percent_of_their_mean_size": 23.1}}}]}